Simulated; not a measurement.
{"formula": "CsCaFe2Cl8", "space_group": "C2/m", "property": "band gap", "method": {"name": "HSE06, without phonons or spin–orbit coupling", "program": "The DFT code, with its own PAW data", "known_error": "In our tests on 44 magnetic insulators of 3d metals, HSE06 missed the measured gap, mostly an edge of absorption, by 0.7 eV on average, and was usually too wide."}, "notes": ["HSE06 can hold up moments and open a false gap in a compound that is really a metal, as many with one d electron or a mixed valence are.", "The remaining notes are on the crystal's structure and ground state.", "r²SCAN+U+rVV10 can choose the wrong magnetic order, or give one to a crystal that really has none."], "caution": "The crystal's structure or ground state is in some doubt; see the notes after the results.", "structure": {"cell": {"a": 10.418, "b": 7.279, "c": 9.727, "beta": 102.41}, "sites": [["Cs", "2a", 0, 0, 0], ["Ca", "2c", 0, 0, 0.5], ["Fe", "4i", 0.4073, 0, 0.7153], ["Cl", "4i", 0.2606, 0, 0.5065], ["Cl", "4i", 0.3261, 0, 0.9083], ["Cl", "8j", 0.0429, 0.254, 0.7126]], "relaxed_in": "r²SCAN+U+rVV10 (U = 2.5 eV on Fe)", "starting_structure": "a calculated one from the Alexandria database"}, "values": {"band_gap_eV": 0.25, "gap_type": null, "least_direct_gap_eV": null, "sizes_of_the_largest_moments_within_atomic_spheres_μB": {"Fe": 4.07, "Cl": 0.19}}, "ground_state": {"method": "r²SCAN+U+rVV10", "program": "dft", "energy_above_hull_meV_per_atom": 94, "band_gap_eV": 0.0, "magnetic_order": "ferromagnetic", "kind_of_order_is_decided_in_this_method": false}, "notes_on_the_results": {"notes": ["By itself the majority spin has a gap of 5.25 eV, and the minority spin one of 0.25.", "The band edges were sought over the whole zone, but the least direct gap wasn't.", "HSE06's state is the lowest that the DFT code found in a search among other orbitals, spin states and valences, in the ground state's cell and magnetic order.", "It lies 1.1 meV per atom below the state that HSE06 reaches without a search, which has no gap.", "So the result hangs on a very small difference in energy.", "Atoms of Fe whose moments are alike in size in r²SCAN+U+rVV10, at about 3.72 μB, have from 3.55 to 4.07 μB in it.", "Its electrons have less symmetry than the structure, which wasn't relaxed in that state.", "A distortion would probably widen the gap.", "The search can miss a lower state, and doesn't try orders of the charges or orbitals that need a larger cell.", "The gap is from a k-mesh of 48 points, and changes by under 1% on one of 144.", "The remaining notes are on the crystal's structure and ground state.", "The magnetic order is undecided, since the lowest states are too close to rank with confidence.", "The ground state's Fermi level lies about 0.1 eV above a gap of about 1.3 eV, with 1 electron between them for every 12 atoms, and about 0.1 eV below a gap of about 1.6 eV, with 1 hole between them for every 12 atoms.", "The crystal comes out as a metal with its U, which suits insulators: a U favours moments, and an order of charges or orbitals that would open a gap can be missed."]}, "run_times": {"this_property": ["HSE06 single point (12 atoms, 48 k-points, spin-polarised): 89 s on 16 vCPUs (Intel Xeon).", "HSE06 search for a lower state of the electrons (12 atoms, 48 k-points, spin-polarised): 43 min on 16 vCPUs (Intel Xeon).", "HSE06 single point with a search for the band edges (12 atoms, 48 k-points, spin-polarised): 1.9 min on 16 vCPUs (Intel Xeon).", "HSE06 single point with a search for the band edges, on a denser k-mesh (12 atoms, 144 k-points, spin-polarised): 4.9 min on 16 vCPUs (Intel Xeon).", "Together these used 14 vCPU-hours."]}}